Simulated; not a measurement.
{"formula": "Sr2Mg4Zn3Al", "space_group": "P-4m2", "property": "orbital make-up of the electronic states", "method": {"name": "r²SCAN, with Löwdin's projections of the states", "program": "our DFT code", "known_error": "In our tests on 61 crystals, our DFT code and VASP agreed within 0.05 eV on a centre and 1 point on a share nine times in ten, but another choice of orbitals often changes a share by 10 to 60% of itself, and typically moves a centre by 0.1 eV, or by 0.3 for an early metal's d and 0.7 for a metal's p."}, "notes": ["Our DFT code projects the states on free atoms' orbitals, made orthogonal by Löwdin's method, and our own script averages over energy, so counts and shares are approximate.", "A shell's centre is the mean energy of the middle 80% of its filled states, over all its element's atoms, and its marks are the means around their 10% and 90% points. Its count includes its share of the bonds, so a formally empty shell has one too.", "In our tests against measurement (in arXiv:1505.05245 and arXiv:2007.11150), r²SCAN put the d states of Zn and Cd 1.6 to 3.2 eV too high.", "Energies are from the Fermi level, and states are counted down to −17 eV. A shell may have gaps between its marks, so its centre is a mean and needn't be a level. Weight in a distant band can pull a mark far out, and the centre too.", "Densities of states are of both spins, and are converged to about 5%, except beside narrow peaks and in dips. Those at the Fermi level are averaged over about 0.1 eV, so beside a steep edge they take in its tail.", "The empty d shell of Sr is projected on for the shares, and not for the counts.", "The d shell of Sr is wide enough to take in part of the neighbours' states, so its weight at the Fermi level can be too high."], "caution": "Some of these results are doubtful; see the notes after them.", "values": {"filled_shells": {"Zn 3d": {"electrons_per_atom": 10.0, "centre_eV": -7.31, "lower_mark_eV": -7.4, "upper_mark_eV": -7.2}, "Al 3p": {"electrons_per_atom": 3.5, "centre_eV": -1.83, "lower_mark_eV": -4.8, "upper_mark_eV": -0.4}}, "states_at_the_fermi_level_per_eV_per_atom": 0.56, "mean_states_per_eV_per_atom_in_ranges_from_the_fermi_level": {"−1.5 to 0 eV": 0.49, "−0.3 to 0 eV": 0.59, "0 to 0.3 eV": 0.58, "0 to 1.5 eV": 0.41}, "shares_at_the_fermi_level_percent": {"Sr 4d": 36, "Al 3p": 12, "the rest": 51}, "states_at_the_fermi_level_per_eV_per_atom_of_its_element": {"Sr 4d": 1.01, "Zn 3d": 0.006, "Al 3p": 0.69}}, "structure": {"cell": {"a": 4.553, "c": 11.843}, "sites": [["Sr", "2g", 0, 0.5, 0.2545], ["Mg", "1a", 0, 0, 0], ["Mg", "1b", 0.5, 0.5, 0], ["Mg", "2g", 0, 0.5, 0.6321], ["Zn", "1c", 0.5, 0.5, 0.5], ["Zn", "2g", 0, 0.5, 0.8609], ["Al", "1d", 0, 0, 0.5]], "relaxed_in": "r²SCAN", "starting_structure": "a calculated one from the Alexandria database"}, "ground_state": {"method": "r²SCAN", "program": "our DFT code", "energy_above_hull_meV_per_atom": 93, "magnetic_order": "none"}, "notes_on_the_results": {"notes": ["Within 1.5 eV of the Fermi level the density of states, per eV and atom and averaged over about 0.1 eV, is highest (0.60) at −0.15 eV. It stays above half of that from −2.48 to +1.08 eV, which reaches beyond those 1.5 eV. Within 1.5 eV of the Fermi level it is lowest (0.24) at the upper end of that range.", "The rest of the states lies in shells that aren't named, such as most elements' outer s, or in no orbital, as between the atoms. At the Fermi level it is so large that the named shells are a poor description. Most metals' empty p shells aren't projected on, so their neighbours' counts and shares take in part of that weight."]}, "run_times": {"this_property": ["Our DFT code, r²SCAN single point with density of states, 2 runs (10 atoms, 192 k-points, 1,350-point k-mesh for the density of states): 16 to 26 s each on 16 vCPUs (AMD EPYC).", "Of these, the runs added for the analysis of the shells (methods run: r²SCAN) used 4.3 vCPU-minutes.", "Of these, the runs added for the analysis of the Fermi level (methods run: r²SCAN) used 6.9 vCPU-minutes.", "A calculation may also rest on runs that weren't added for it."]}}